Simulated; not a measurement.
{"formula": "CuFe2(PO4)3", "space_group": "R-3c", "property": "band gap and magnetic moments under pressure", "method": {"name": "r²SCAN+U (U = 2.5 eV on Fe), from cells of slightly less and more volume with the shape and atoms relaxed, at 0 K", "program": "dft", "known_error": "In our tests of r²SCAN on nine mostly stiff crystals without moments, the gap's dE/d ln V was on average 1.0 eV from the measured one and its dE/dP 7 meV per GPa, though a soft crystal's error per GPa can be many times that, and those tests say nothing of a magnet's slopes."}, "notes": ["The remaining notes are on the crystal's structure and ground state.", "r²SCAN binds monovalent Cu in oxides too weakly against divalent Cu and the metal, by about 0.1 eV for each Cu atom in our test against measurement. So it makes Cu₂O unstable against CuO and Cu, though the real one is stable.", "r²SCAN+U can choose the wrong magnetic order, or give one to a crystal that really has none."], "caution": "The crystal's structure or ground state is in some doubt; see the notes after the results.", "structure": {"cell": {"a": 8.536, "c": 20.286}, "sites": [["Cu", "6b", 0, 0, 0], ["Fe", "12c", 0, 0, 0.1449], ["P", "18e", 0.2974, 0, 0.25], ["O", "36f", 0.0115, 0.2041, 0.3116], ["O", "36f", 0.013, 0.1778, 0.9266]], "relaxed_in": "r²SCAN+U (U = 2.5 eV on Fe)", "starting_structure": "a calculated one from the Materials Project"}, "values": {"gap_slope_with_pressure_meV_per_GPa": 24.5, "gap_slope_with_log_volume_eV": -3.26, "least_direct_gap_slope_with_log_volume_eV": -1.76, "log_moment_slope_with_log_volume": -0.08, "hydrostatic_bulk_modulus_GPa": 133}, "ground_state": {"method": "r²SCAN+U", "program": "dft", "energy_above_hull_meV_per_atom": 68, "band_gap_eV": 0.37, "magnetic_order": "antiferromagnetic"}, "notes_on_the_results": {"notes": ["With 1% less and more volume (steps of 0.01 in ln V), and the shape and atoms relaxed, in the same magnetic order, the pressure changes by +1.36 and −1.29 GPa, which is a bulk modulus of 133 GPa. Each 1% of volume changes a by 0.26% and c by 0.48%.", "The r²SCAN+U gap changes by +33 meV when squeezed and by −32 meV when stretched, so dE/d ln V is −3.26 eV and dE/dP is 24.5 meV per GPa.", "The least direct gap changes by +18 meV when squeezed and by −17 meV when stretched, so its dE/d ln V is −1.76 eV and its dE/dP is 13.2 meV per GPa.", "The integral of the spin density's size, which is 0.61 μB per atom, changes by +0.08% when squeezed and by −0.08% when stretched, so d ln m/d ln V is −0.08.", "The remaining notes are on the crystal's structure and ground state.", "The crystal has moments on Cu, which has no U, and in our tests on such compounds the gap in r²SCAN+U was typically a third of HSE06's."]}, "run_times": {"this_property": ["r²SCAN+U relaxation in a fixed cell, 5 runs (36 atoms, 98 k-points, spin-polarised): from 39 s (1 step) to 70 s (4 steps) on 16 vCPUs, summing to 4.4 min.", "r²SCAN+U single point with band energies, 3 runs (36 atoms, 98 k-points, bands at 32 k-points, spin-polarised): 42 to 55 s each on 16 vCPUs (Intel Xeon), summing to 2.4 min.", "Together these used 1.8 vCPU-hours."]}}